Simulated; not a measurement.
{"formula": "NiI2", "space_group": "R-3m", "property": "the electronic and static permittivities, Born charges and optical vibrations at Γ", "method": {"name": "the dielectric response, starting from the crystal as relaxed in PBEsol", "program": "our DFT code", "run_in": "PBEsol", "as_run": ["Our DFT code calculated the response to a field and the vibrations at Γ by perturbation theory in PBEsol, for the relaxed crystal, in its magnetic order and averaged over that order's domains."], "by_quantity": ["birefringence: PBEsol, of the electrons alone, at long wavelengths; in size", "refractive index: PBEsol, of the electrons alone, at long wavelengths"], "in_general": "Perturbation theory gives the electronic permittivity and, except in most magnets, the Born charges. Where it can't take the ground state's functional, another stands in. Harmonic vibrations give the ions' part. Against measurements, r²SCAN's electronic permittivity was typically 5% off (HSE06's 2%), at worst 31% high or 66% low, and the top frequency 3%. Across 120 crystals, r²SCAN's static permittivity was typically 4% off below 20, and 21% above. Our DFT code gives the electrons' response and force constants. A repeat uses VASP. Our own scripts take slopes where runs give only forces or Berry phases, impose symmetry and sum rules, find the modes, and apply Gonze and Lee's formulas.", "caveats": ["In our tests r²SCAN's ε∞ was 7% above measurement in GaAs, but 29% in Cu₂O, whose band edge has d states."]}, "notes": ["Our DFT code calculated the response to a field and the vibrations at Γ by perturbation theory in PBEsol, for the relaxed crystal, in its magnetic order and averaged over that order's domains."], "caution": "Some of these results are doubtful; see the notes after them.", "structure": {"cell": {"a": 3.844, "c": 19.351}, "sites": [["Ni", "3a", 0, 0, 0], ["I", "6c", 0, 0, 0.2564]], "relaxed_in": "PBEsol", "starting_structure": "a calculated one from the Materials Project"}, "values": {"electronic_permittivity": 19.81, "static_permittivity": 20.3, "refractive_index": 4.451, "birefringence": 0.872, "lowest_optical_vibration_at_Γ_in_cm⁻¹": 80, "highest_vibration_at_Γ_without_the_longitudinal_shift_in_cm⁻¹": 170, "highest_vibration_at_Γ_with_the_longitudinal_shift_in_cm⁻¹": 171}, "notes_on_the_results": {"notes": ["Electronic permittivity ε∞, with the ions held: 22.30 in the plane of a and b and 14.83 along c, with a mean of 19.81. Well below the gap and above the vibrations, the mean gives a refractive index of 4.451, and the birefringence is 0.872, with the lower index for a field along c. In PBEsol, whose gaps are usually too narrow, the least direct gap is only 0.41 eV, so the index and the figures that follow from it may be too large. In our tests r²SCAN's ε∞ was 7% above measurement in GaAs, but 29% in Cu₂O, whose band edge has d states.", "Born charges in e, as means over directions: Ni +1.01 (principal values +0.39, +1.32 and +1.32), I −0.51 (principal values −0.66, −0.66 and −0.20).", "Static permittivity, with the ions free and the cell held: 23.1 in the plane of a and b and 14.9 along c, with a mean of 20.3. Of the 0.54 that the ions add to the mean, 0.51 comes from the vibration at 168 cm⁻¹ (kinetic energy 81% Ni and 19% I). The polar vibrations' mean frequency, weighted by what each adds and taken over inverse squares, is 168 cm⁻¹.", "Optical vibrations at Γ, without the longitudinal shift, in cm⁻¹: 80 (×2), 129, 168* (×2), 170*. Those marked * are infrared-active. The lowest one's kinetic energy is 100% I, and the highest one's 81% Ni and 19% I. With the field that a long polar wave brings, the highest frequency in any direction is 171 cm⁻¹."], "on_the_method": {"caveats": ["In PBEsol, whose gaps are usually too narrow, the least direct gap is only 0.41 eV, so the index and the figures that follow from it may be too large."]}}, "run_times": {"this_calculation": ["Our DFT code, PBEsol DFPT Γ-point phonons, permittivity and Born charges with their ground state (12 atoms, 120 k-points, 1,400-point k-mesh for the field's response in a reduced basis, spin-polarised): 11 min on 32 vCPUs (AMD EPYC)."]}}